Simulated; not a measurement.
{"formula": "CsIO3", "space_group": "R3m", "property": "relaxed structure and ground state", "method": {"name": "r²SCANh", "program": "dft", "in_general": "The crystal is relaxed with density functional theory in a plane-wave PAW code, using r²SCANh, a hybrid of r²SCAN with a tenth of exact exchange, with spin. DFT starts from a learned potential's guess (PET-MAD or PET-OMat) where that lies near the starting structure, and from the starting structure too where the guess goes far. A few collinear magnetic orders are tried wherever a moment survives, and the relaxation keeps the starting symmetry unless such an order lowers it. All this is at 0 K, for perfectly ordered crystals, without zero-point energy, spin–orbit coupling, a Hubbard U or long-range dispersion forces. Here r²SCAN relaxes each crystal first and searches its magnetic orders. r²SCANh then relaxes it again on a coarser k-mesh, and its energy is corrected to the usual mesh by the change that r²SCAN shows between the two. That leaves an error of about 2 meV per atom in an insulator, and up to 20 in a metal. Where both functionals give a crystal no moments and a gap of over 0.15 eV, and r²SCAN shows that the coarser mesh displaces its structure, that is corrected in the same way."}, "values": {"volume_Å3_per_atom": 20.51, "density_g_per_cm3": 4.98, "formation_energy_eV_per_atom": -0.986, "band_gap_eV": 4.28, "least_direct_gap_eV": 4.28, "magnetic_order": "none"}, "structure": {"cell": {"a": 6.628, "c": 8.086}, "sites": [["Cs", "3a", 0, 0, 0], ["I", "3a", 0, 0, 0.4833], ["O", "9b", 0.1391, 0.8609, 0.3796]], "relaxed_in": "r²SCANh", "starting_structure": "a calculated one from the Open Quantum Materials Database", "before_relaxation": {"space_group": "R3m", "cell": {"a": 6.53, "c": 8.004}, "sites": [["Cs", "3a", 0, 0, 0], ["I", "3a", 0, 0, 0.4803], ["O", "9b", 0.1435, 0.8565, 0.373]]}}, "notes_on_the_results": {"notes": ["Relaxed CsIO₃: space group R3m, 5 atoms in the primitive cell, 20.51 Å³ per atom, 4.98 g/cm³", "Neighbours: Cs has 12 O (3 at 3.22, 6 at 3.35 and 3 at 3.46 Å) [distorted CsO₁₂ cuboctahedron]. I has 3 O at 1.80 Å [IO₃ trigonal pyramid]. O has 1 I at 1.80 Å and 4 Cs (1 at 3.22, 2 at 3.35 and 1 at 3.46 Å).", "Formation energy: −0.986 eV per atom, from bcc Cs (space group Im-3m), solid I₂ (space group Cmce) and O₂ molecules.", "Magnetism: no moments.", "r²SCAN had relaxed the crystal to 20.63 Å³ per atom.", "Band gap (r²SCANh): 4.28 eV, direct, at the zone-boundary point k = (0, 1, 0.5). On this structure r²SCAN's gap is 3.59 eV, and direct. Here k is in the reciprocal axes of the conventional cell."]}, "run_times": {"this_calculation": ["r²SCAN single point, 4 runs (5 atoms): from 6 s (108 k-points, spin-polarised) to 16 s (500 k-points) on 4 vCPUs, summing to 40 s.", "r²SCAN relaxation (5 atoms, 108 k-points, 5 steps): 7 s on 4 vCPUs (AMD EPYC).", "r²SCANh relaxation (5 atoms, 32 k-points, 4 steps): 9 s on 16 vCPUs (AMD EPYC).", "r²SCAN single point with band energies, 2 runs (5 atoms, 108 k-points): 7 s (bands at 17 k-points) and 13 s (bands at 69 k-points) on 4 vCPUs (AMD EPYC).", "r²SCANh single point (5 atoms, 54 k-points): 6 s on 16 vCPUs (AMD EPYC).", "Together these used 8.5 vCPU-minutes."]}}